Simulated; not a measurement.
{"material": "amorphous Zr₄₆Sc₂₂Hf₁₈Al₁₄ oxide", "nominal_atomic_percent": {"Al": 4.96, "Hf": 6.38, "O": 64.54, "Sc": 7.8, "Zr": 16.31}, "how_its_cells_were_made": "The learned potential PET-MAD-S 1.6 cooled 6 melts of about 98 atoms (starting temperature 3700 to 4100 K) at 82 to 91 K/ps, with its pressure corrected to DFT's, to 45% of their starting temperature, and then to 300 K in a few ps. VASP, in r²SCAN+rVV10 without spin, then relaxed each glass's atoms and volume at 0 K. Springs kept the hot anions from pairing. So fast a quench leaves more disorder than a real glass has, and the composition may really crystallise or unmix.", "cell": "Number 4 of 6. One cell's values scatter about the glass's.", "atoms_in_the_cell": {"Al": 4, "Hf": 6, "O": 62, "Sc": 8, "Zr": 16}, "structure": {"method": "A learned potential's quench, last relaxed in r²SCAN+rVV10 by our DFT code.", "cubic_cell_side_angstrom": 10.577, "positions_angstrom": {"Al": [[2.87, 0.93, 0.34], [10.14, 10.02, 8.23], [0.0, 0.01, 3.38], [3.12, 6.89, 4.89]], "Hf": [[1.62, 2.6, 3.05], [10.15, 7.9, 0.16], [7.06, 9.12, 6.88], [10.26, 1.06, 0.15], [8.76, 4.45, 3.83], [4.18, 9.9, 8.85]], "O": [[6.03, 10.33, 8.24], [3.4, 3.97, 9.79], [8.8, 10.55, 3.37], [6.96, 8.31, 3.46], [0.39, 1.04, 2.03], [7.61, 2.0, 6.79], [3.62, 3.65, 2.73], [6.02, 5.94, 1.04], [9.43, 2.83, 0.19], [1.79, 6.09, 4.1], [0.3, 8.89, 3.89], [7.19, 7.28, 8.0], [4.28, 8.92, 2.34], [0.24, 6.07, 0.86], [3.3, 6.12, 1.42], [0.63, 4.31, 9.34], [2.81, 9.82, 10.38], [2.6, 3.78, 7.21], [8.44, 6.63, 10.52], [0.07, 3.41, 6.71], [9.31, 6.5, 3.55], [6.79, 8.39, 0.68], [1.35, 8.21, 1.33], [8.46, 9.67, 8.28], [4.57, 6.4, 4.07], [0.6, 9.35, 6.99], [0.29, 6.29, 6.47], [0.97, 0.89, 4.53], [5.44, 5.04, 6.5], [8.49, 10.02, 5.71], [4.37, 1.15, 10.0], [5.77, 3.0, 1.47], [5.02, 2.86, 7.76], [10.33, 7.35, 8.72], [8.5, 4.6, 1.77], [2.56, 1.11, 7.15], [9.15, 8.42, 1.85], [8.17, 0.65, 0.47], [8.04, 4.9, 5.85], [5.52, 8.06, 5.85], [3.06, 9.02, 7.49], [3.03, 1.26, 2.05], [7.07, 2.73, 9.44], [5.52, 2.49, 4.77], [8.51, 4.8, 8.48], [0.12, 3.87, 4.01], [1.27, 3.68, 1.5], [3.75, 0.55, 4.71], [10.56, 9.73, 9.95], [4.68, 8.14, 9.71], [6.78, 5.36, 3.5], [8.05, 2.59, 3.46], [3.02, 8.64, 4.82], [2.56, 3.12, 4.84], [2.48, 6.53, 9.22], [6.14, 0.38, 3.0], [8.16, 7.49, 5.83], [1.53, 1.66, 10.07], [2.88, 6.27, 6.52], [10.0, 1.22, 8.52], [5.71, 5.09, 9.08], [6.06, 10.46, 5.59]], "Sc": [[7.45, 9.81, 1.77], [9.47, 4.77, 10.42], [0.62, 7.02, 2.84], [7.79, 2.65, 1.36], [7.71, 0.99, 8.7], [7.69, 6.72, 1.95], [3.93, 5.12, 8.06], [5.15, 3.02, 9.93]], "Zr": [[2.07, 10.23, 5.74], [7.47, 1.11, 4.87], [6.92, 3.84, 7.52], [1.62, 7.48, 7.69], [4.86, 5.16, 2.45], [9.05, 6.34, 7.38], [4.76, 1.9, 2.97], [8.87, 8.55, 4.23], [4.97, 9.33, 4.22], [3.34, 8.14, 0.86], [2.0, 4.96, 0.21], [6.41, 6.96, 9.84], [6.37, 6.29, 5.28], [3.92, 2.33, 6.14], [1.1, 2.69, 8.22], [1.29, 4.58, 5.68]]}}, "density": {"method": "The volume that VASP's r²SCAN+rVV10 gave after the learned potential's quench.", "known_error": "It was 4% from the measured density (root mean square) in 45 oxide glasses and dense films.", "g_per_cm3": 5.6}, "thermal_conductivity": {"method": "Calculated by the harmonic theory of Allen and Feldman, in r²SCAN+rVV10 without spin, by our plane-wave PAW DFT code. That relaxed the cell's atoms again at its volume, to 0.003 eV/Å, and found its force constants by perturbation theory, at 500 eV and Γ. They were interpolated to 4×4×4 wavevectors, with the long-ranged forces of the Born charges. A mode's diffusivity sums its couplings to the others by the heat flux, and we gave that sum's delta function a Gaussian's standard deviation of 1.2 meV, which is four spacings of the lower half of the modes. The modes have Bose–Einstein statistics, and the structure is frozen at every temperature. Anharmonicity, the long free paths of sound waves, any electrons' heat and a film's interfaces are left out.", "known_error": "It usually reads low, and it failed its check on films. For about 55 bulk oxide glasses at room temperature, it gave a median 0.8 of the measured value, and 0.65 to 1.1 for eight in ten. About a quarter of those were measured as diffusivities, which we multiplied by our own heat capacities. For 19 oxide and nitride films the median was 0.8 too, but that range was 0.5 to 1.6, and it predicted the changes between one laboratory's films no better than assuming none. In–Zn and In–Ga–Zn oxides read 0.45 to 0.75, and no oxide of Hf or Zr could be checked. Other temperatures are nearly unchecked, and the cold values can be much lower still, as Si₃N₄'s was at 100 K.", "at_300_k_w_per_m_k": 0.976, "along_x_y_and_z_at_300_k_w_per_m_k": [0.959, 0.992, 0.978], "by_temperature_w_per_m_k": {"100 K": 0.45, "150 K": 0.651, "200 K": 0.798, "250 K": 0.902, "300 K": 0.976, "400 K": 1.07, "500 K": 1.12, "600 K": 1.15}}, "dielectric_response": {"method": "Perturbation theory in r²SCAN+rVV10 by our DFT code, on a shifted 2×2×2 mesh, with the ions' part from the harmonic modes at Γ. One soft mode can dominate that part in a cell.", "known_error": "These weren't themselves checked against measurements. In 356 oxide cells both constants were a median 2% above those of a method in VASP, whose static constant erred by about 25% against measured oxides. That one was 1.6 to 1.8 times too high for five of nine films with much La or Zr, and only 0.4 to 0.6 of the four highest measured constants, those of Nb₂O₅, SrTa₂O₆, LaLuO₃ and a bismuth borate.", "electronic_dielectric_constant": 4.33, "static_dielectric_constant": 20.3, "mean_born_charges_e": {"Al": 2.91, "Hf": 5.08, "O": -2.47, "Sc": 3.79, "Zr": 5.04}}, "run_times": ["r²SCAN+rVV10 relaxation, perturbation theory with a field and Allen–Feldman sums in our DFT code (96 atoms): 472 s on 16 vCPUs (AMD EPYC)."]}